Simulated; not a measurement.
{"formula": "Ta2MnSi3", "space_group": "P6_3/mmc", "property": "relaxed structure and formation energy", "method": {"name": "r²SCAN", "program": "dft", "known_error": "On magnetic metals in our tests, it missed measured formation enthalpies by 0.08 eV per atom and volumes by 2% on average. Its competing phases and elements may have used any of our builds. Put on one zero, their energies agreed within 0.13 meV per atom in nine of ten, but about one magnetic run in fifty ended in another state."}, "notes": ["A learned potential took the relaxation's first steps, and DFT finished it. No distortion of lower symmetry was looked for, except any that an order of spins or orbitals brings, so the crystal may be unstable against one.", "The values with spin–orbit coupling rest on a further run, with no atom moved and the spins started along c. All the others leave it out.", "The hull is built from a list of measured and predicted phases of these elements, in the same method. Most of those were relaxed by a learned potential and then loosely by DFT, which in a few left the potential's cell as it was.", "In our tests the cohesive energies of 22 transition metals missed by 0.4 eV per atom on average, and a compound carries its elements' errors in proportion.", "The states at the Fermi level are averaged over about 0.1 eV.", "The formation energy is relative to bcc Ta, antiferromagnetic δ-Mn (lower in r²SCAN than its usual form) and diamond Si.", "Our list of phases has no other structure of this formula, so none was compared.", "r²SCAN can give a metal moments that are too large, or that the real one lacks, and can choose the wrong order."], "caution": "Some of these results are doubtful; see the notes after them.", "values": {"formation_energy_eV_per_atom": -0.452, "energy_above_hull_meV_per_atom": 68, "cohesive_energy_eV_per_atom": 5.98, "band_gap_eV": 0.0, "states_at_fermi_level_per_eV_per_atom": 0.36, "unenhanced_sommerfeld_coefficient_mJ_per_K2_per_mol_of_atoms": 0.84, "density_g_per_cm3": 10.48, "volume_Å3_per_atom": 13.24, "magnetic_order": "ferromagnetic", "kind_of_order_is_decided_in_this_method": false, "net_moment_μB_per_formula_unit": 1.05, "formation_energy_with_spin_orbit_eV_per_atom": -0.451, "band_gap_with_spin_orbit_eV": 0.0, "states_at_fermi_level_with_spin_orbit_per_eV_per_atom": 0.37, "dimensions_of_bonding": 3, "is_polar": false, "nearest_neighbours_Å": {"Mn–Si": 2.38, "Ta–Ta": 2.76}, "neighbours": {"Ta": "4 Ta (1 at 2.76 and 3 at 3.02 Å), 9 Si (3 at 2.79 and 6 at 2.82 Å) and 3 Mn at 2.88 Å", "Mn": "6 Si at 2.38 Å and 6 Ta at 2.88 Å [icosahedron]", "Si": "2 Mn at 2.38 Å, 4 Si (2 at 2.44 and 2 at 2.47 Å) and 6 Ta (2 at 2.79 and 4 at 2.82 Å) [icosahedron]"}, "shortest_distances_of_other_pairs_Å": {"Mn–Mn": 3.79}, "lowest_mixture_of_other_formulas": [{"formula": "TaSi2", "space_group": "P6_422", "share_of_atoms": 0.5, "formation_energy_eV_per_atom": -0.46, "structure_is_from": "the Materials Project"}, {"formula": "TaMnSi", "space_group": "Pnma", "share_of_atoms": 0.5, "formation_energy_eV_per_atom": -0.581, "structure_is_by_analogy": true}], "energy_above_that_mixture_meV_per_atom": 68}, "structure": {"cell": {"a": 4.916, "c": 7.589}, "sites": [["Ta", "4f", "1/3", "2/3", 0.0679], ["Mn", "2a", 0, 0, 0], ["Si", "6h", 0.8322, 0.6644, 0.25]], "relaxed_in": "r²SCAN", "before_relaxation": {"source": "a calculated one from the Open Quantum Materials Database", "space_group": "P6_3/mmc", "cell": {"a": 4.954, "c": 7.572}, "sites": [["Ta", "4f", "1/3", "2/3", 0.0673], ["Mn", "2a", 0, 0, 0], ["Si", "6h", 0.8322, 0.6644, 0.25]]}}, "notes_on_the_results": {"notes": ["The magnetic order is undecided, since the lowest states are too close to rank with confidence."]}, "run_times": {"relaxation_and_ground_state": ["The learned potential PET-OMat, first guess at the structure, which DFT may not use (12 atoms): 7 s on 4 vCPUs (Intel Xeon).", "r²SCAN single point, 6 runs (12 atoms): from 8 s (75 k-points, spin-polarised) to 18 s (384 k-points, spin-polarised, light settings) on 4 vCPUs (AMD EPYC), summing to 82 s.", "r²SCAN single point, 15 runs (spin-polarised): from 6 s (12 atoms, 320 k-points, light settings) to 51 s (48 atoms, 96 k-points, light settings) on 16 vCPUs, summing to 4.8 min.", "r²SCAN relaxation, 7 runs (spin-polarised): from 11 s (12 atoms, 320 k-points, 5 steps) to 44 s (24 atoms, 400 k-points, 5 steps) on 16 vCPUs (AMD EPYC), summing to 2.9 min.", "r²SCAN single point with band energies (12 atoms, 800 k-points, bands at 138 k-points, spin-polarised): 15 s on 16 vCPUs (AMD EPYC).", "r²SCAN single point with density of states (12 atoms, 144 k-points, 1,152-point k-mesh for the density of states, spin-polarised): 13 s on 16 vCPUs (AMD EPYC).", "r²SCAN+SOC single point with density of states (12 atoms, 144 k-points, 1,152-point k-mesh for the density of states): 22 s on 16 vCPUs (AMD EPYC).", "Together these used 2.4 vCPU-hours."]}}